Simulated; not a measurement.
{"title": "A matched pair for the selective deposition of Ru: Ru(EtCp)₂, with no inhibitor, on Ru(0001) and on bare Al₂O₃", "precursor": "Ru(EtCp)₂ [bis(ethylcyclopentadienyl)ruthenium]", "co-reactant": "H₂ [hydrogen]", "series": ["Selective deposition: each precursor, with no inhibitor, on two surfaces. The first is bare Ru(0001), and the second is bare amorphous Al₂O₃", "Selective deposition: Ru(EtCp)₂ [bis(ethylcyclopentadienyl)ruthenium], with no inhibitor, on two surfaces. The first is bare Ru(0001), and the second is each member in turn"], "method": "Plane-wave PAW DFT, on periodic slabs. Learned potentials quenched any glass and proposed the poses and paths, and r²SCAN+rVV10 refined the lowest, so it gives the structures, bond lengths and charges. The other functionals' energies are single points on those structures, with hybrids only where the slab has a gap. A lower pose or path may exist, and only a few sorts of first reaction were searched.", "known_errors": "Such calculations failed our test of whether they predict a measured selectivity. A kinetic rule, which we fixed beforehand, turned their energies into a call of growth on one surface, on the other, or with no selectivity. It was right for 22 of 50 published cases (44%), where always saying “no selectivity” is right for 25. Of the 25 selective cases it got 6 and had 3 backwards, and it called 9 of the other 25 selective. Where all the functionals agreed it was right for 19 of 38. On 24 further cases it got 11, as does that same guess. This tests the slabs, the energies and that rule together, and says nothing of any one energy's accuracy. The simpler comparisons of rates that are given here weren't tested themselves, and neither they nor the methods' agreement should be read as a forecast of whether or where a film grows. Each surface is one small, ideal patch, which is taken to stay as it is. A rate is that of the most reactive site that was found, however scarce, so a face with few such sites can seem as reactive as one with many. Steps, grain boundaries, dirt, later reactions, the precursor's decomposition in the gas and the growth of nuclei are left out, so a ratio of first steps' rates isn't a film's selectivity. This method's transition states missed our check against measurements: r²SCAN+rVV10 put 18 of 19, mostly of small molecules on silicon and metals, lower against the gas than experiments do, and was off by 0.38 eV on average (76% of their mean size, or 3.7 decades in a rate at 250 °C), and rev-vdW-DF2 by 0.30 eV (59%). A second check judged r²SCAN+rVV10's mean errors by pass marks that we fixed beforehand. Its measurements are mostly of small molecules, and its desorptions mostly of weakly bound ones, near 200 K. The 55 free-energy barriers to desorption from metals were 22% off, mostly too high, which passes, but is no better than guessing one value for all (rev-vdW-DF2 was 30% off, mostly too low, and misses). Without Au and Ag r²SCAN+rVV10's error is 32%, which would miss. The 31 on bare oxides and graphite were 18% off, which passes (rev-vdW-DF2 was 29% off, and misses). The 20 prefactors of desorption were 1.5 decades off, mostly too high, which only just passes, but is no better than guessing one value for all. The 16 free-energy barriers to a first reaction on metals were 26% off, mostly too low, which misses (rev-vdW-DF2 was 26% off, mostly too low, and misses). The 14 free-energy barriers to a layer's decomposition on metals were 51% off, mostly too high, which misses, and is no better than guessing one value for all (rev-vdW-DF2 was 50% off, and misses). The worst was four times too high, in a perfect layer that left its fragments no free site, and 3 more layers gave no value. The 10 chances that a precursor reacts at a collision were 4.2 decades off, too high in 8, which misses, and is no better than guessing one value for all (rev-vdW-DF2 was 4.0 decades off, too high in 8, and misses). About half of those references are our estimates from the dose that saturates a face, whereas the calculation is for its best site. The 12 chances that H₂ or CH₄ reacts at a collision with a metal were 1.6 decades off, too high in 12, which passes (rev-vdW-DF2 was 1.0 decades off, too high in 10, and passes). The 43 full layers' densities were 27% off, which misses. On metals the outcome was right for 42 of 43 molecules that react on heating, and 18 of 27 that leave whole, which misses. Another 5 of its slowest cases hadn't ended. No rate was checked for a precursor of Mo, Ru or Hf, on a native oxide, or for any precursor on a layer. ", "definitions": "Energies are electronic ones, in eV, with no zero-point term. A binding energy, a top and a reaction energy count from the surface and the molecule apart, and are negative where they lie lower. A reaction's top is its highest saddle, or what stands in for one, and its products may lie higher still. Its barrier is that top above the whole molecule's bound state, as it's given. No barrier was searched between that state and the gas or a path's start, so the desorption barrier is taken as the binding's size. A reaction's values are those of the site where its path was followed, and its product may lie lower at another. A table of the fastest reaction's rates takes each method's own fastest at each temperature. A star marks what is bound to the surface, and ·H a molecule or ligand that has taken up a hydrogen.", "rates": {"about": "Rates are by transition-state theory, from each named method's energies on r²SCAN+rVV10's structures, with a value for each temperature. The spread is the range of the methods' logarithms. rev-vdW-DF2 and optB88-vdW are close kin, so their agreement shows little. Gases are ideal, with their translation, rigid rotation, symmetry number and spin. Calculated vibrations are r²SCAN+rVV10's harmonic ones, of the whole molecule and of the surface's light atoms that it engages. A small imaginary one counts as real, and any under 50 cm⁻¹ is raised to that. Estimated vibrations come from a rule of ours, which turns a gas's rigid motions into soft vibrations and is fitted to calculated ones, so their prefactors are only typical ones. On 919 calculated states, most of them outside that fit, it misses the free energy's thermal part by 12% on average (about 13-fold in a rate at 280 °C), and by far more with bulky ligands, so it's shifted to match a like calculated state where there is one. Every site is taken to cover 0.2 nm², to match the calculated one, to ignore its neighbours and to trap each molecule that strikes it while it's empty. Desorption follows from that by detailed balance. “At once” marks a constant over kT/h, about 10¹³ s⁻¹, where this theory fails and no spread is given. A reaction's rate is how fast an unreacted site is converted for good, if that were its only reaction. A product can fall back until its by-product leaves, or until a further step uses it up, which is assumed to take a second. Only the time that a site spends unreacted is counted, so a rate can exceed that step's. An H atom that splits off an arriving molecule on a metal is assumed not to return. The rate includes the wait for a molecule, so it can't exceed the collisions, and methods that all reach that limit may still differ on the barrier. Tunnelling, other conformers and a weakly bound molecule's free gliding are left out, so the spread isn't the whole error. These are single steps on an ideal face, and not rates of growth.", "celsius": [150, 250, 350], "pressures_Pa": {"precursor": 10, "co-reactant": 100}}, "surfaces": {"Ru(0001)": {"is": "bare Ru(0001)", "work_function_eV": {"r²SCAN+rVV10": 5.15}}, "bare Al₂O₃": {"is": "bare amorphous Al₂O₃", "note": "This is one patch of 1.1 nm² of one glass, whose sites differ from each other and from other patches'.", "slab's_band_edges_from_the_vacuum_eV": {"r²SCAN+rVV10": {"highest_filled": -7.2, "lowest_empty": -2.87}, "HSE06-D3(BJ)": {"highest_filled": -8.03, "lowest_empty": -2.64}}}}, "precursor_on_the_clean_surfaces": {"Ru(0001)": {"cell": "1.01 nm², 64 atoms before the gas, 3×3 k-points and 510 eV", "doubts": ["Some of these results are doubtful; see the notes after them."], "whole_molecule": {"held_by": "3 bonds between its Ru and the face's Ru and 5 bonds between its C and the face's Ru", "shortest_distances_Å": {"its Ru to the face's Ru": 2.56, "its C to the face's Ru": 2.14}, "its_most_stretched_bond": "Ru–C, by 114%", "bader_charge_of_the_bound_molecule_e": -0.38, "binding_energy_eV": {"r²SCAN+rVV10": -3.15, "rev-vdW-DF2": -2.7, "optB88-vdW": -2.62, "spread": "0.53 eV (17%)"}, "vibrations": "calculated", "desorption": {"log10_prefactor_per_second_at_250_C": 18.1, "log10_rate_constant_per_second": {"r²SCAN+rVV10": [-20.3, -13.0, -8.0], "rev-vdW-DF2": [-15.0, -8.6, -4.3], "optB88-vdW": [-14.0, -7.9, -3.7], "spread": [6.3, 5.1, 4.3]}}}, "fastest_reaction_by_r²SCAN+rVV10_at_250_C": {"equation": "Ru(EtCp)₂ → C₁₄H₁₇Ru* + H*, by C–H scission", "doubts": ["Its top is the highest structure on the lowest way through all that DFT's search calculated, and may be no true saddle.", "Some of these results are doubtful; see the notes after them."], "sort": "scission of one of its C–H bonds", "lengths_at_its_top_Å": {"C–H, parting": 1.44}, "bader_charge_of_the_gas's_atoms_at_its_end_e": -0.59, "barrier_eV": {"r²SCAN+rVV10": 0.21, "rev-vdW-DF2": 0.18, "optB88-vdW": 0.22, "spread": "0.04 eV (19%)"}, "reaction_energy_eV": {"r²SCAN+rVV10": -3.94, "rev-vdW-DF2": -3.44, "optB88-vdW": -3.31, "spread": "0.63 eV (16%)"}, "vibrations": "calculated", "log10_prefactor_per_second_at_250_C": 13.0, "notes_on_the_results": {"doubts": ["An approximate top stands in for its transition state, so its rate is rough.", "On its path the molecule comes near its periodic image, so the values include that contact."]}}, "log10_rate_of_the_fastest_reaction_per_site_per_second": {"r²SCAN+rVV10": [4.2, 4.1, 4.1], "rev-vdW-DF2": [4.2, 4.1, 4.1], "optB88-vdW": [4.2, 4.1, 4.1], "spread": [0.0, 0.0, 0.0]}, "other_reactions": [{"equation": "Ru(EtCp)₂ → Ru(EtCp)* + EtCp*", "no_result": "DFT followed it, but its top, its product or its rate was unsound, so its values are left out. As calculated it wasn't clearly faster than those that are given, though it might be."}], "notes_on_the_results": {"doubts": ["The bound molecule comes within 2.3 Å of its periodic image, so its energy includes that contact.", "The bound molecule has a bond far longer than in the gas (Ru–C, by 114%), so it's only loosely called whole. Its binding, and the barriers that count from it, are those of a molecule that has already opened or partly come apart."]}}, "bare Al₂O₃": {"cell": "1.11 nm², 99 atoms before the gas, 1×1 k-points and 540 eV", "doubts": ["Some of these results are doubtful; see the notes after them."], "whole_molecule": {"held_by": "1 bond between its C and the face's Al", "shortest_distances_Å": {"its C to the face's Al": 2.55}, "bader_charge_of_the_bound_molecule_e": 0.08, "binding_energy_eV": {"r²SCAN+rVV10": -1.63, "rev-vdW-DF2": -1.55, "optB88-vdW": -1.87, "HSE06-D3(BJ)": -1.77, "ωB97M-V": -1.75, "spread": "0.32 eV (20%)"}, "vibrations": "calculated", "desorption": {"log10_prefactor_per_second_at_250_C": 18.4, "log10_rate_constant_per_second": {"r²SCAN+rVV10": [0.5, 4.0, 6.3], "rev-vdW-DF2": [1.4, 4.7, 6.9], "optB88-vdW": [-2.4, 1.6, 4.3], "HSE06-D3(BJ)": [-1.2, 2.6, 5.1], "ωB97M-V": [-1.0, 2.8, 5.3], "spread": [3.8, 3.1, 2.6]}}}, "fastest_reaction_by_r²SCAN+rVV10_at_250_C": {"equation": "Ru(EtCp)₂ → Ru(EtCp)* + EtCp*", "doubts": ["Some of these results are doubtful; see the notes after them."], "sort": "scission of its Ru–EtCp bond", "lengths_at_its_top_Å": {"Ru–C, parting": 2.89, "Ru–O, forming": 2.64, "C–Al, forming": 2.22}, "bader_charge_of_the_gas's_atoms_at_its_end_e": -0.15, "barrier_eV": {"r²SCAN+rVV10": 2.25, "rev-vdW-DF2": 2.25, "optB88-vdW": 2.21, "HSE06-D3(BJ)": 2.29, "ωB97M-V": 2.44, "spread": "0.23 eV (10%)"}, "reaction_energy_eV": {"r²SCAN+rVV10": 0.14, "rev-vdW-DF2": 0.28, "optB88-vdW": -0.1, "HSE06-D3(BJ)": 0.07, "ωB97M-V": 0.23, "spread": "0.38 eV (271%)"}, "vibrations": "calculated", "log10_prefactor_per_second_at_250_C": 13.8, "notes_on_the_results": {"doubts": ["By r²SCAN+rVV10 at 250 °C its product mostly falls back, so its rate rests on the assumed further step, and would be higher if that is quicker.", "One of its bonds parts where no saddle was located, so its saddle is that of another stage."]}}, "log10_rate_of_the_fastest_reaction_per_site_per_second": {"r²SCAN+rVV10": [-19.7, -16.0, -15.3], "rev-vdW-DF2": [-20.4, -17.0, -16.4], "optB88-vdW": [-19.7, -15.8, -13.5], "HSE06-D3(BJ)": [-20.5, -16.4, -14.7], "ωB97M-V": [-22.3, -17.9, -16.0], "spread": [2.6, 2.1, 2.9]}, "notes_on_the_results": {"doubts": ["The face has rearranged under the bound molecule, in that 1 of its Al–O bonds parted. The binding includes that, and no barrier to it was searched for."]}}}, "co_reactant_on_the_clean_surface": {"Ru(0001)": {"cell": "1.01 nm², 64 atoms before the gas, 3×3 k-points and 510 eV", "doubts": ["Some of these results are doubtful; see the notes after them."], "whole_molecule": {"held_by": "2 bonds between its H and the face's Ru", "shortest_distances_Å": {"its H to the face's Ru": 1.7}, "its_most_stretched_bond": "H–H, by 28%", "bader_charge_of_the_bound_molecule_e": -0.07, "binding_energy_eV": {"r²SCAN+rVV10": -0.68, "rev-vdW-DF2": -0.51, "optB88-vdW": -0.43, "spread": "0.25 eV (37%)"}, "vibrations": "calculated", "desorption": {"log10_prefactor_per_second_at_250_C": 14.7, "log10_rate_constant_per_second": {"r²SCAN+rVV10": [7.1, 8.5, 9.5], "rev-vdW-DF2": [9.1, 10.2, 10.9], "optB88-vdW": [10.1, 11.0, 11.6], "spread": [3.0, 2.5, 2.1]}}}, "fastest_reaction_by_r²SCAN+rVV10_at_250_C": {"equation": "H₂ → H* + H*", "doubts": ["Some of these results are doubtful; see the notes after them."], "sort": "scission of its H–H bond", "lengths_at_its_top_Å": {"H–H, parting": 1.17}, "bader_charge_of_the_gas's_atoms_at_its_end_e": -0.56, "barrier_eV": {"r²SCAN+rVV10": 0.02, "rev-vdW-DF2": 0.03, "optB88-vdW": 0.04, "spread": "0.02 eV"}, "top_eV": {"r²SCAN+rVV10": -0.66, "rev-vdW-DF2": -0.48, "optB88-vdW": -0.38, "spread": "0.28 eV (42%)"}, "reaction_energy_eV": {"r²SCAN+rVV10": -1.38, "rev-vdW-DF2": -1.17, "optB88-vdW": -1.04, "spread": "0.34 eV (25%)"}, "vibrations": "calculated", "notes_on_the_results": {"doubts": ["By r²SCAN+rVV10 at 250 °C its H could return within a second, so its rate holds only if that H is carried off."]}}, "log10_rate_of_the_fastest_reaction_per_site_per_second": {"r²SCAN+rVV10": [6.3, 6.2, 6.2], "rev-vdW-DF2": [6.3, 6.2, 6.2], "optB88-vdW": [6.3, 6.2, 6.2], "spread": [0.0, 0.0, 0.0]}, "notes_on_the_results": {"doubts": ["The bound molecule has a bond far longer than in the gas (H–H, by 28%), so it's only loosely called whole."]}}}, "comparison": {"about": "These are calculated steps on ideal slabs, and no forecast of whether or where a film grows, even where the methods agree. A rule that we built on such steps called 22 of 50 published cases of selective deposition rightly (44%), where always saying “no selectivity” gets 25. What follows comes from the same states as the rates above. The precursor's uptake is how often an empty site gains it for at least a second. Where the bound molecule stays that long, every collision is assumed to count, less any that a calculated saddle before that state turns back. Otherwise it's the collisions times the chance of its likeliest reaction that leaves its central atom there. It has a range where a product can fall back or carry that atom off, or where the whole molecule, if it ignored its neighbours, would fill most sites but leaves within a second, as the further step that uses that state up takes a second or no time. Where r²SCAN+rVV10 has a by-product leave within that second, its calculated exit is the further step, and gives no range.", "log10_of_the_precursor's_uptake_on_Ru(0001)_over_that_on_bare Al₂O₃": {"r²SCAN+rVV10": ["0.0 to 20.2", "0.0 to 19.8", "10.3 to 19.4"], "rev-vdW-DF2": ["0.0 to 21.8", "12.1 to 21.0", "10.9 to 20.5"], "optB88-vdW": [0.0, "0.0 to 17.4", "8.0 to 17.4"], "spread": [21.8, 12.1, 3.1]}, "at_250_C": "By r²SCAN+rVV10, on Ru(0001) the precursor binds by 3.2 eV and stays, and is assumed to be taken up at every collision, which is an upper limit, as any barrier on its way in is left out. On Ru(0001) its bound state already has a bond far longer than in the gas, and so is partly reacted. On bare Al₂O₃ the precursor is taken up by reacting (Ru(EtCp)₂ → Ru(EtCp)* + EtCp*), at under 10^-10 s⁻¹, or at about 10^4 s⁻¹ if the whole molecule, which fills most sites but leaves within a second, is used up at once. On bare Al₂O₃ part of that reaction's way has no calculated top, so the rate may be too high. Its calculated uptake is left undecided between the two by r²SCAN+rVV10 and optB88-vdW, but at least tenfold faster on Ru(0001) by rev-vdW-DF2."}}